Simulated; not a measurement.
{"film": "Ir", "face": "Ir(111)", "precursor": "Ir(EtCp)(chd)", "co_reactants": ["NH3"], "abbreviations": {"EtCpH": "1-ethylcyclopentadiene, C7H10", "EtCp": "ethylcyclopentadienyl, C7H9", "chd": "1,3-cyclohexadiene, C6H8", "C6H6": "benzene, C6H6"}, "about": "A calculated cycle of thermal atomic layer deposition (ALD), in growth on one face of the film itself, so it says nothing of nucleation on another material. Its values are calculated, and use a measurement only where they say so. The precursor and the process may never have been tried, and volatility wasn't calculated. * marks an adsorbed species, (g) a gas and (s) a solid. Formulas show which atoms are joined, and no multiple bonds.", "caveat": "In rev-vdW-DF2's tests of this slab with Cl, CO and an adatom, a finer k-mesh than the energies' moved an energy of adsorption by up to 0.02 eV (1.0%), a wider cell (where the site was the same) by 0.05 eV (2.3%), and more held layers by 0.06 eV (2.9%), where the percentages are of those energies' mean size.", "series": ["Thermal ALD on Ir(111) with NH3, in which the metal's precursor changes", "Thermal ALD on Ir(111) from Ir(EtCp)(chd), in which the co-reactant changes", "Thermal ALD from Ir(EtCp)(chd) and NH3, in which the film or its face changes"], "conditions": "Ir(EtCp)(chd) at 10 Pa for 2 s, then NH3 at 100 Pa for 10 s, each followed by 5 s in vacuum.", "method": {"slab": "The slab was cut from the crystal at rev-vdW-DF2's lattice (a = 3.859 Å), and is 11.1 Å thick, with its lowest 67% of atoms held.", "dft": "Plane-wave PAW DFT in our DFT code. Each adsorbed fragment and each step was calculated alone on a slab about 11 to 14 Å wide. Learned potentials proposed poses and paths, and rev-vdW-DF2 gave the structures and the adsorbates' harmonic vibrations. r²SCAN+rVV10, optB88-vdW and RPBE are single points on those. optB88-vdW is close kin to rev-vdW-DF2, so their agreement shows little. RPBE has no dispersion, and can leave a molecule unbound on those structures, which acts as a false barrier to its landing, so its kinetics means little for bulky precursors.", "network": "The steps were listed by rule: the loss of each ligand, the scissions of small fragments, chosen transfers of H and of ligands, and the ways to volatile products. A step outside that list may be faster. A metal complex or silane that any of our cycles doses is taken only in the pose in which it lands, even where a step makes it on the face. Some have a form that is lower by 0.2 to about 2 eV, so such a step can be far too slow. A larger ligand breaks down only by the one or two routes that a rough search with the learned potential PET-MAD found easiest, and takes H in one order. That choice matters: for one Ru precursor, adding other cycles' carbon fragments cut the growth 7 to 600 times, and the precursor's own deposition thousands of times.", "rates": "Harmonic transition-state theory, on the adsorbates' own modes less a saddle's lowest, with those under 50 cm⁻¹ raised to that, and ideal gases with their full entropy. There's no tunnelling, and equivalent paths count once. Diffusion and a molecule's landing in its adsorbed state are assumed to have no barrier. An atom joins or leaves a solid, with no barrier, as a bare adatom. On a flat face a lone one usually lies well above the solid, so the last ligand may leave more easily at a real step or island. A metal atom can also do so with one of the face's O, as at a kink, and in a further run with one halogen. Either can give etching, which may or may not be real. Where DFT's layers of a compound film's own elements, or of Al or Zn, gather into islands, atoms also pass straight between those and the solids, which can speed etching as well as growth, though a step's values are a lone adatom's. Other atoms first have to leave theirs.", "simulation": "Our own mean-field rate equations, with 15 sites a nm² and nothing fitted to measurements, ran from the clean face for up to 100 cycles. Residues can go on building up for thousands, so even a growth that isn't marked as still changing may later fall, or stop. By-products never return, one with a metal, Si or B but no C or H leaves no faster than its vapour pressure in that functional allows (where it isn't also a reactant, and the calculated solids and 100 Pa of O2 can make it up; RPBE's is often many powers of ten above the others', and can give false etching), and the face keeps its structure. In a cycle, residues stay on top and block the face, and a solid that their chemical potentials favour is only noted. The precursor was also run by itself, on the steps that all its cycles on this face share, and once more with its metal's carbides, nitrides, oxides and phosphides free to grow and one atomic layer of the film within reach. Any carbon of its own can also become graphite, with no barrier, in a third such run, and in no other. In those three its own O, and its N except on a nitride, are crowded as its other fragments are. No other solid has a surface of its own, so the model can miss the growth of an oxide that ends a real window. The cycles ended sooner only where they repeated exactly, or were very slow to integrate. Any others are marked as still changing if their deposit varied by over 5% plus 0.005 atoms a nm² in the last 30, unless they swing. A swing's mean can depend on the time steps. Bare foreign adatoms that are under 1e-20 a site name no solid, unless the face also holds islands of them, or bare carbon chains.", "crowding": "A fragment's binding weakens as in DFT's layers of it, or of one with the same two or more atoms other than H, and steeply beyond the densest, which a small cell can make too sharp for a large ligand. Any other, and NH3, is raised by the layer's spreading pressure times its van der Waals footprint, and if it's volatile by at most its binding. Any attraction in DFT's layers is left out, unless single atoms gather into islands. A gas with a calculated vapour pressure counts as volatile above 1e-4 Pa, a sharp switch that can itself start or stop the growth. Only this cycle's own layers lend their curves, so another cycle on this face may crowd the same fragment differently. A molecule that may lie on top of the layer takes almost no room, so one that evaporates slowly can pile up past a layer. A metal complex's saddle is raised as its reactants are, and any other by the mean of its two sides. There are no hydrogen bonds between unlike species, so NH3 and H2O are hindered too much. In 5678 of our rev-vdW-DF2 calculations of a fragment or a saddle in a layer of another, made after this rule was chosen, the mean rise was 0.52 eV, and 0.80 eV by this rule, whose mean error was 0.50 eV (77% of the rises' mean size). 40% of those layers were of O, CO, Cl or F, and 75% on pure metals. A full layer can jam, since a step's products need their whole size in it, which can give a false lack of growth. Growth can be very sensitive to those sizes: making one residue 7% smaller cut one cycle's a hundredfold, and giving fragments that differ only in H their own sizes, in place of one, moved some onsets by over 200 K, in several functionals alike. The model also assumes that H crowds only H, that bare metal atoms crowd only each other, that a co-reactant's own O, N, halogen, Si, B, Al or Zn species crowd only each other (but for O beside a halide or oxide precursor), and that all the rest crowd each other. In DFT's layers those groups do crowd each other. The assumption stands in for a real layer's defects and for reactions on top of it, so the groups' amounts can add up to more than a real face holds. One further run has a single group. Where a layer was calculated in two cells, and its lone fragment binds more strongly in the wider one than in the narrower, that gain is left out, as is any smaller repulsion."}, "checks_against_measurements": ["This model missed our pass mark against published processes (70% of each outcome right, and temperatures within 50 K, better than guessing their median and 75% in order). So did an earlier version, whose cases guided its changes. It ran at its own doses, on flat faces, and is fitted to no case, but wasn't built blind to any. Growth counted, self-limited or not, at any temperature that the paper tried, unless one foreign solid stayed favoured. The figures are rev-vdW-DF2's. Its new cases are too few for a pass. Of 6 processes that grew the metal, it grew it in 3, but all of those are just old cases with one more dose. In 6 that grew an oxide or a nitride, it grew no metal, but nothing else either. For 7 precursors, its temperatures of decomposition were a mean 219 K from the published ones (42% of the absolute temperature; +162 K with its sign), or 120 K (23%; +40 K) if their carbon can become graphite, against 85 K for guessing their median. Many of the published ones are only upper bounds, and one is disputed. On the old cases, which are no test of the changes, it grew the metal in 19 of the 24 that did (RPBE in 4, and rev-vdW-DF2 in 2 if every adsorbate crowds every other), and wrongly in 3 of the 11 that didn't. It was off by 78 K (16%; +58 K) in 18 lowest reported temperatures of growth, against 47 K for guessing, and by 267 K (50%; +255 K) in 8 of decomposition, or 126 K (24%; +37 K) with graphite, against 86 K. Temperatures outside 50 to 650 °C count as those ends, and without graphite 9 of the 15 precursors didn't decompose below 650 °C. Most of the processes that grew the metal burn the ligands of Ru, Rh or Ir, and none confirms the model's growth from a chloride, or of a silicide or an aluminide.", "Against the tabulated enthalpies of 26 whole reactions of 12 precursors (halides, carbonyls and RuO₄), for each molecule of precursor, the mean absolute error was 1.57 eV (47% of the mean size) in rev-vdW-DF2, 1.59 (47%) in r²SCAN+rVV10, 1.94 (57%) in optB88-vdW and 1.76 (52%) in RPBE. Every one was too far uphill in every method, so the methods' spread doesn't show this error. VASP repeated three of them in all but RPBE, and was a further 0.05 to 0.36 eV uphill (2% to 13% of the error). In rev-vdW-DF2, 93 differences between them of over 0.3 eV (5.1 on average) were 15% off, and 95% had the right sign. So rev-vdW-DF2 missed our pass mark (0.5 eV and 15%). For 3 that burn two precursors' ligands, the mean absolute error was 5.53 eV (8.9% of the mean size) in rev-vdW-DF2, 4.46 (7.1%) in r²SCAN+rVV10, 5.67 (9.1%) in optB88-vdW and 4.88 (7.8%) in RPBE. So rev-vdW-DF2 missed our pass mark (the same).", "Against 15 barriers of small molecules on Ru, Rh, Ir and NiAl, derived from measurements (three are those of functionals that match molecular beams, one of them RPBE), the mean absolute error was 0.41 eV (46% of the mean size) in rev-vdW-DF2, 0.50 (55%) in r²SCAN+rVV10, 0.35 (39%) in optB88-vdW and 0.16 (18%) in RPBE. On average rev-vdW-DF2 put the 7 from the gas 0.56 eV (77%) too low, the 5 splittings on the surface 0.29 eV (31%) too low and the 3 recombinations 0.28 eV (22%) too high. In rev-vdW-DF2, 29 differences between them of over 0.2 eV (0.87 on average) were 58% off, and 86% had the right sign. So rev-vdW-DF2 missed our pass mark (0.2 eV and 25%, with differences under 50% off and 85% right in sign). RPBE met it. Trends between faces are barely tested. No measured case had a halogen, a precursor or a large ligand, or was on Mo or a silicide.", "Against 9 binding energies of H, O and small molecules on Ru, Rh and Ir, derived from measurements, the mean absolute error was 0.33 eV (29% of the mean size) in rev-vdW-DF2, 0.49 (43%) in r²SCAN+rVV10, 0.33 (29%) in optB88-vdW and 0.29 (25%) in RPBE. In rev-vdW-DF2, all of them were too strong. RPBE's error is mostly that of NH₃ and two alkanes, which it binds too weakly or not at all. In rev-vdW-DF2, 7 differences between them of over 0.2 eV (0.61 on average) were 25% off, and 100% had the right sign. So rev-vdW-DF2 missed our pass mark (0.2 eV and 25%, with differences under 50% off and 85% right in sign). Trends between faces are barely tested. No measured case had a halogen, a precursor or a large ligand, or was on Mo or a compound."], "this_network": {"fragments": 80, "steps": {"with a saddle": 100, "with no saddle on their lowest proposed path": 1, "with an estimated top": 4}, "layers": 13}, "how_steps_are_given": "Each functional's list is the reaction energy and the barrier (electronic, in eV), and log10 of the rate constant per second at 200, 300 and 400 °C. All are for the bare face, and count from reactants that lie apart, so crowding changes them. A rate is the constant times each reactant's coverage, and a landing's is for one site at its dose's pressure. The bonds and the prefactor are rev-vdW-DF2's, and the prefactor goes with the electronic barrier at 300 °C. The lists of fastest steps rank only scissions, chosen transfers and desorption, and not additions or most other reverse steps, which may be faster.", "cycle": {"simulation": "rev-vdW-DF2's at 400 °C", "outcome": "self-limited growth", "its last cycle's balance for each Ir atom, to two figures, without traces but with side reactions, which an endless supply of gas can make huge": "Ir(EtCp)(chd)(g) + 22 NH3(g) → Ir(s) + 0.25 C6H6(g) + 12 HCN(g) + 36 H2(g) + 5.5 N2(g)", "route": "One closed route along that cycle's net flows, for one unit of Ir. Others run beside it, so its net reaction needn't be the balance.", "net": {"reaction": "Ir(EtCp)(chd)(g) + 13 NH3(g) → Ir(s) + 13 HCN(g) + 43/2 H2(g)", "electronic energy, and free energy at 200, 300 and 400 °C with each gas at 1 bar, in eV": {"rev-vdW-DF2": [27.55, 9.31, 6.55, 3.73], "r²SCAN+rVV10": [30.72, 12.48, 9.72, 6.9], "optB88-vdW": [26.07, 7.83, 5.07, 2.25], "RPBE": [25.74, 7.5, 4.74, 1.92]}, "agreement": "The functionals agree on the sign at 300 °C, where they differ by up to 4.98 eV, or 76% of its mean size.", "by_other_methods": {"about": "Enthalpy at 298 K, partly from measurement. The gases and the solid's free atoms are in each method, in Gaussians, with rev-vdW-DF2's vibrations. The atoms condense by their elements' measured enthalpies of sublimation (CRC Handbook, 2000), and a compound forms from its elements in rev-vdW-DF2. It has no spin–orbit coupling, whose lowering of a heavy atom would put deposition further downhill. No rate or simulation uses it. Against the tabulated enthalpies of 12 reductions of gaseous halides and oxides by H₂, the mean absolute error was 0.46 eV (20% of the mean size) in ωB97M-V, 0.55 (23%) in ωB97M(2) and 0.35 (15%) in CCSD(T). So ωB97M-V missed our pass mark (0.5 eV and 15%). On the 26 reactions by which the slabs' methods were checked, the mean absolute error was 0.72 eV (21% of the mean size) in ωB97M-V, 0.85 (25%) in ωB97M(2) and 0.32 (9.4%) in CCSD(T). On the 3 that burn ligands, the mean absolute error was 1.68 eV (2.7% of the mean size) in ωB97M-V, 1.68 (2.7%) in ωB97M(2) and 0.32 (2.1%) in CCSD(T) (on the 1 that gave a value). No scored case had Rh or Ir.", "enthalpy_at_25_°C_eV": {"CCSD(T)": 22.05, "ωB97M-V": 23.7, "ωB97M(2)": 23.37}}}, "doses": [{"dose": "Ir(EtCp)(chd)", "sum": "Ir(EtCp)(chd)(g) + N* → Ir(s) + CCHCHC(C)CHC* + CCHCHCHC* + HCN(g) + 5 H2(g)", "steps": [{"step": "Ir(EtCp)(chd)(g) → Ir(EtCp)(chd)*", "rev-vdW-DF2": [-1.29, 0.0, 3.6, 3.6, 3.5], "r²SCAN+rVV10": [-1.71, 0.0, 3.6, 3.6, 3.5], "optB88-vdW": [-1.39, 0.0, 3.6, 3.6, 3.5], "RPBE": [0.55, 0.55, -7.9, -6.9, -6.1]}, {"step": "Ir(EtCp)(chd)* → Ir(chd)* + (EtCp)*", "note": "Its top is the highest of several saddles.", "rev-vdW-DF2": [-2.9, 0.42, 9.3, 9.9, 10.4], "r²SCAN+rVV10": [-3.12, 0.38, 9.8, 10.3, 10.7], "optB88-vdW": [-2.75, 0.55, 8.0, 8.8, 9.4], "RPBE": [-2.21, 1.06, 2.5, 4.3, 5.6], "bonds_at_the_saddle": "Ir–C 2.13 Å", "log10_prefactor": 13.6}, {"step": "Ir(chd)* → Ir(cyclo[CH2CHCHCHCHCH])* + H*", "rev-vdW-DF2": [-0.08, 0.57, 8.1, 8.8, 9.4], "r²SCAN+rVV10": [-0.14, 0.59, 7.8, 8.7, 9.2], "optB88-vdW": [-0.04, 0.58, 8.0, 8.8, 9.3], "RPBE": [0.04, 0.87, 4.9, 6.2, 7.2], "bonds_at_the_saddle": "C–H 1.53 Å", "log10_prefactor": 13.9}, {"step": "(EtCp)* → cyclo[C(CHCH3)CHCHCHCH]* + H*", "rev-vdW-DF2": [-0.56, 0.42, 9.7, 10.3, 10.8], "r²SCAN+rVV10": [-0.69, 0.35, 10.5, 10.9, 11.3], "optB88-vdW": [-0.5, 0.51, 8.7, 9.5, 10.0], "RPBE": [-0.36, 0.56, 8.2, 9.0, 9.7], "bonds_at_the_saddle": "C–H 1.39 Å", "log10_prefactor": 14.0}, {"step": "Ir(cyclo[CH2CHCHCHCHCH])* → Ir* + cyclo[CH2CHCHCHCHCH]*", "rev-vdW-DF2": [0.1, 0.68, 4.5, 5.6, 6.4], "r²SCAN+rVV10": [0.0, 0.62, 5.2, 6.2, 6.9], "optB88-vdW": [0.19, 0.78, 3.5, 4.8, 5.7], "RPBE": [0.91, 1.55, -4.7, -2.0, -0.1], "bonds_at_the_saddle": "Ir–C 2.31 Å", "log10_prefactor": 11.6}, {"step": "cyclo[C(CHCH3)CHCHCHCH]* → cyclo[C(CHCH2)CHCHCHCH]* + H*", "rev-vdW-DF2": [-0.11, 0.69, 6.5, 7.6, 8.4], "r²SCAN+rVV10": [-0.17, 0.67, 6.8, 7.9, 8.6], "optB88-vdW": [-0.03, 0.81, 5.4, 6.7, 7.6], "RPBE": [0.09, 0.87, 4.6, 6.1, 7.1], "bonds_at_the_saddle": "C–H 1.48 Å", "log10_prefactor": 13.7}, {"step": "cyclo[C(CHCH2)CHCHCHCH]* → cyclo[C(CHCH)CHCHCHCH]* + H*", "rev-vdW-DF2": [0.07, 0.71, 6.8, 8.0, 8.8], "r²SCAN+rVV10": [-0.05, 0.63, 7.7, 8.7, 9.4], "optB88-vdW": [0.15, 0.82, 5.6, 7.0, 7.9], "RPBE": [0.12, 0.77, 6.1, 7.4, 8.3], "bonds_at_the_saddle": "C–H 1.47 Å", "log10_prefactor": 14.2}, {"step": "cyclo[C(CHCH)CHCHCHCH]* → cyclo[C(CHC)CHCHCHCH]* + H*", "rev-vdW-DF2": [0.06, 0.56, 8.6, 9.4, 10.0], "r²SCAN+rVV10": [0.03, 0.53, 8.9, 9.7, 10.3], "optB88-vdW": [0.1, 0.62, 8.0, 8.9, 9.6], "RPBE": [0.09, 0.58, 8.3, 9.2, 9.8], "bonds_at_the_saddle": "C–H 1.54 Å", "log10_prefactor": 14.3}, {"step": "cyclo[C(CHC)CHCHCHCH]* → cyclo[C(CHC)CCHCHCH]* + H*", "rev-vdW-DF2": [0.53, 1.11, 2.8, 4.6, 5.9], "r²SCAN+rVV10": [0.48, 1.11, 2.7, 4.6, 5.9], "optB88-vdW": [0.61, 1.22, 1.5, 3.6, 5.0], "RPBE": [0.58, 1.19, 1.9, 3.9, 5.3], "bonds_at_the_saddle": "C–H 1.56 Å", "log10_prefactor": 14.3}, {"step": "cyclo[CH2CHCHCHCHCH]* → C6H6* + H*", "rev-vdW-DF2": [-0.47, 0.44, 9.3, 9.9, 10.4], "r²SCAN+rVV10": [-0.54, 0.41, 9.6, 10.2, 10.6], "optB88-vdW": [-0.41, 0.54, 8.2, 9.0, 9.6], "RPBE": [-0.35, 0.55, 8.1, 9.0, 9.6], "bonds_at_the_saddle": "C–H 1.50 Å", "log10_prefactor": 13.8}, {"step": "cyclo[C(CHC)CCHCHCH]* → cyclo[C(CHC)CCCHCH]* + H*", "rev-vdW-DF2": [0.47, 1.09, 3.6, 5.5, 6.9], "r²SCAN+rVV10": [0.55, 1.16, 3.0, 5.0, 6.4], "optB88-vdW": [0.32, 1.01, 4.5, 6.3, 7.5], "RPBE": [0.08, 0.84, 6.3, 7.8, 8.8], "bonds_at_the_saddle": "C–H 1.49 Å", "log10_prefactor": 15.2}, {"step": "C6H6* → cyclo[CCHCHCHCHCH]* + H*", "rev-vdW-DF2": [0.56, 1.2, 2.2, 4.2, 5.7], "r²SCAN+rVV10": [0.47, 1.16, 2.6, 4.5, 5.9], "optB88-vdW": [0.62, 1.29, 1.2, 3.4, 4.9], "RPBE": [0.6, 1.26, 1.6, 3.7, 5.2], "bonds_at_the_saddle": "C–H 1.58 Å", "log10_prefactor": 14.7}, {"step": "cyclo[C(CHC)CCCHCH]* → CCHCHC(C)CHC*", "note": "Its top is the highest of several saddles.", "rev-vdW-DF2": [-0.96, 0.18, 11.5, 11.8, 12.0], "r²SCAN+rVV10": [-1.16, 0.16, 11.7, 11.9, 12.1], "optB88-vdW": [-0.8, 0.26, 10.6, 11.0, 11.3], "RPBE": [-0.69, 0.26, 10.6, 11.0, 11.3], "bonds_at_the_saddle": "C–C 1.81 Å", "log10_prefactor": 13.3}, {"step": "cyclo[CCHCHCHCHCH]* → cyclo[CCCHCHCHCH]* + H*", "rev-vdW-DF2": [0.26, 1.01, 3.8, 5.6, 6.9], "r²SCAN+rVV10": [0.37, 1.17, 2.1, 4.2, 5.7], "optB88-vdW": [0.09, 0.84, 5.6, 7.1, 8.1], "RPBE": [-0.25, 0.51, 9.1, 10.0, 10.7], "bonds_at_the_saddle": "C–H 1.23 Å", "log10_prefactor": 14.5}, {"step": "cyclo[CCCHCHCHCH]* → CCHCHCHCHC*", "rev-vdW-DF2": [-0.6, 1.0, 3.3, 5.1, 6.3], "r²SCAN+rVV10": [-0.85, 1.04, 2.9, 4.7, 6.0], "optB88-vdW": [-0.36, 1.08, 2.5, 4.4, 5.7], "RPBE": [-0.09, 1.03, 3.0, 4.8, 6.1], "bonds_at_the_saddle": "C–C 1.85 Å", "log10_prefactor": 13.9}, {"step": "CCHCHCHCHC* → CCHCHCHCC* + H*", "rev-vdW-DF2": [0.47, 1.58, -1.3, 1.4, 3.4], "r²SCAN+rVV10": [0.55, 1.74, -3.0, 0.0, 2.2], "optB88-vdW": [0.34, 1.5, -0.5, 2.1, 4.0], "RPBE": [0.12, 1.29, 1.7, 4.0, 5.5], "bonds_at_the_saddle": "C–H 1.41 Å", "log10_prefactor": 15.3}, {"step": "CCHCHCHCC* → CCHCHCHC* + C*", "rev-vdW-DF2": [-0.56, 0.9, 4.0, 5.6, 6.7], "r²SCAN+rVV10": [-0.75, 0.92, 3.8, 5.4, 6.6], "optB88-vdW": [-0.4, 1.0, 3.0, 4.8, 6.0], "RPBE": [-0.23, 1.04, 2.5, 4.4, 5.7], "bonds_at_the_saddle": "C–C 1.92 Å", "log10_prefactor": 13.5}, {"step": "C* + N* → CN*", "rev-vdW-DF2": [0.52, 2.03, -7.8, -4.0, -1.4], "r²SCAN+rVV10": [0.6, 2.18, -9.3, -5.3, -2.5], "optB88-vdW": [0.37, 2.03, -7.7, -4.0, -1.4], "RPBE": [0.28, 1.96, -7.0, -3.4, -0.8], "bonds_at_the_saddle": "C–N 1.79 Å", "log10_prefactor": 13.8}, {"step": "CN* + H* → HCN*", "rev-vdW-DF2": [-0.1, 0.95, 2.7, 4.4, 5.6], "r²SCAN+rVV10": [0.01, 1.07, 1.4, 3.3, 4.7], "optB88-vdW": [-0.05, 1.04, 1.8, 3.6, 4.9], "RPBE": [-0.02, 1.02, 2.0, 3.8, 5.1], "bonds_at_the_saddle": "C–H 1.32 Å", "log10_prefactor": 12.8}, {"step": "HCN* → HCN(g)", "rev-vdW-DF2": [1.42, 1.42, 2.4, 5.0, 6.7], "r²SCAN+rVV10": [1.67, 1.67, -0.2, 2.8, 4.9], "optB88-vdW": [1.27, 1.27, 3.9, 6.2, 7.8], "RPBE": [0.67, 0.67, 10.3, 11.5, 12.3], "log10_prefactor": 17.4}, {"step": "2 H* → H2*", "times": "5", "rev-vdW-DF2": [0.96, 1.01, 4.0, 6.0, 7.3], "r²SCAN+rVV10": [1.18, 1.19, 2.2, 4.4, 6.0], "optB88-vdW": [0.88, 0.95, 4.7, 6.5, 7.8], "RPBE": [0.77, 0.93, 4.9, 6.7, 7.9], "bonds_at_the_saddle": "H–H 0.76 Å", "log10_prefactor": 14.9}, {"step": "H2* → H2(g)", "times": "5", "rev-vdW-DF2": [0.05, 0.05, 11.1, 11.0, 11.0], "r²SCAN+rVV10": [0.06, 0.06, 11.0, 10.9, 10.9], "optB88-vdW": [0.06, 0.06, 11.0, 10.9, 10.9], "RPBE": [-0.02, 0.0, 11.8, 11.6, 11.5], "log10_prefactor": 11.4}, {"step": "Ir* → Ir(s)", "reaction_energy_eV": {"rev-vdW-DF2": -1.83, "r²SCAN+rVV10": -1.93, "optB88-vdW": -1.73, "RPBE": -1.72}}]}, {"dose": "NH3", "sum": "CCHCHC(C)CHC* + CCHCHCHC* + 13 NH3(g) → 12 HCN(g) + 33/2 H2(g) + N*", "steps": [{"step": "CCHCHC(C)CHC* → CCHCHCCHC* + C*", "rev-vdW-DF2": [0.07, 1.46, -2.2, 0.4, 2.3], "r²SCAN+rVV10": [-0.01, 1.42, -1.8, 0.8, 2.6], "optB88-vdW": [0.04, 1.51, -2.7, 0.1, 2.0], "RPBE": [0.05, 1.61, -3.8, -0.9, 1.2], "bonds_at_the_saddle": "C–C 2.71 Å", "log10_prefactor": 13.3}, {"step": "CCHCHCCHC* → CHCCHCHC* + C*", "rev-vdW-DF2": [0.17, 1.29, -0.2, 2.1, 3.8], "r²SCAN+rVV10": [0.1, 1.31, -0.5, 1.9, 3.6], "optB88-vdW": [0.2, 1.27, -0.1, 2.2, 3.9], "RPBE": [0.21, 1.31, -0.4, 1.9, 3.6], "bonds_at_the_saddle": "C–C 2.23 Å", "log10_prefactor": 13.4}, {"step": "CCHCHCHC* → CHCHCHC* + C*", "rev-vdW-DF2": [0.59, 1.66, -4.9, -1.9, 0.2], "r²SCAN+rVV10": [0.45, 1.64, -4.8, -1.8, 0.3], "optB88-vdW": [0.71, 1.67, -5.1, -2.1, 0.1], "RPBE": [0.73, 1.72, -5.6, -2.5, -0.3], "bonds_at_the_saddle": "C–C 2.58 Å", "log10_prefactor": 12.6}, {"step": "CHCCHCHC* → CCHCHC* + CH*", "note": "Its lowest proposed path had no saddle. Any further barrier is the height of a pose on that path over the lowest one.", "rev-vdW-DF2": [-0.46, 3.3, 4.9, 6.1], "r²SCAN+rVV10": [-0.66, 0.95, 3.2, 4.9, 6.1], "optB88-vdW": [-0.28, 0.99, 2.8, 4.5, 5.8], "RPBE": [-0.27, 0.98, 2.9, 4.6, 5.8], "log10_prefactor": 13.2}, {"step": "CHCHCHC* → CCHCHC* + H*", "rev-vdW-DF2": [-0.28, 0.32, 11.0, 11.4, 11.7], "r²SCAN+rVV10": [-0.36, 0.27, 11.6, 11.9, 12.1], "optB88-vdW": [-0.21, 0.43, 9.9, 10.5, 11.0], "RPBE": [-0.22, 0.39, 10.3, 10.8, 11.2], "bonds_at_the_saddle": "C–H 1.46 Å", "log10_prefactor": 14.3}, {"step": "CCHCHC* → CHCHC* + C*", "times": "2", "rev-vdW-DF2": [0.53, 1.65, -3.9, -0.9, 1.2], "r²SCAN+rVV10": [0.42, 1.69, -4.3, -1.3, 0.9], "optB88-vdW": [0.54, 1.65, -4.0, -0.9, 1.2], "RPBE": [0.57, 1.69, -4.3, -1.2, 0.9], "bonds_at_the_saddle": "C–C 2.13 Å", "log10_prefactor": 13.6}, {"step": "CHCHC* → CHC* + CH*", "times": "2", "rev-vdW-DF2": [0.0, 1.27, 0.6, 2.9, 4.5], "r²SCAN+rVV10": [-0.08, 1.32, 0.2, 2.5, 4.1], "optB88-vdW": [0.05, 1.3, 0.4, 2.7, 4.3], "RPBE": [0.01, 1.29, 0.5, 2.8, 4.4], "bonds_at_the_saddle": "C–C 2.00 Å", "log10_prefactor": 14.1}, {"step": "NH3(g) → NH3*", "times": "13", "rev-vdW-DF2": [-1.3, 0.0, 5.3, 5.2, 5.2], "r²SCAN+rVV10": [-1.48, 0.0, 5.3, 5.2, 5.2], "optB88-vdW": [-1.28, 0.0, 5.3, 5.2, 5.2], "RPBE": [-0.74, 0.0, 5.3, 5.2, 5.2]}, {"step": "CHC* → CH* + C*", "times": "2", "rev-vdW-DF2": [-0.72, 0.72, 5.1, 6.4, 7.3], "r²SCAN+rVV10": [-0.79, 0.73, 5.1, 6.4, 7.3], "optB88-vdW": [-0.68, 0.74, 5.0, 6.3, 7.2], "RPBE": [-0.65, 0.76, 4.8, 6.1, 7.1], "bonds_at_the_saddle": "C–C 2.29 Å", "log10_prefactor": 12.8}, {"step": "NH3* → NH2* + H*", "times": "13", "rev-vdW-DF2": [0.3, 1.32, 0.7, 2.7, 4.2], "r²SCAN+rVV10": [0.25, 1.41, -0.3, 2.0, 3.6], "optB88-vdW": [0.33, 1.33, 0.5, 2.6, 4.1], "RPBE": [0.44, 1.38, 0.0, 2.2, 3.8], "bonds_at_the_saddle": "N–H 1.66 Å", "log10_prefactor": 14.3}, {"step": "NH2* → NH* + H*", "times": "13", "rev-vdW-DF2": [-0.21, 1.04, 3.8, 5.5, 6.6], "r²SCAN+rVV10": [-0.25, 1.05, 3.7, 5.4, 6.6], "optB88-vdW": [-0.19, 1.1, 3.2, 5.0, 6.2], "RPBE": [-0.15, 1.13, 2.9, 4.7, 6.0], "bonds_at_the_saddle": "N–H 1.36 Å", "log10_prefactor": 14.6}, {"step": "CH* → C* + H*", "times": "5", "rev-vdW-DF2": [0.47, 1.1, 2.6, 4.5, 5.8], "r²SCAN+rVV10": [0.37, 1.05, 3.2, 4.9, 6.2], "optB88-vdW": [0.5, 1.17, 1.9, 3.9, 5.3], "RPBE": [0.54, 1.17, 1.9, 3.9, 5.3], "bonds_at_the_saddle": "C–H 1.53 Å", "log10_prefactor": 14.2}, {"step": "NH* → H* + N*", "times": "13", "rev-vdW-DF2": [0.21, 1.19, 2.1, 4.1, 5.5], "r²SCAN+rVV10": [0.14, 1.21, 2.0, 4.0, 5.4], "optB88-vdW": [0.23, 1.24, 1.6, 3.7, 5.1], "RPBE": [0.23, 1.2, 2.1, 4.1, 5.5], "bonds_at_the_saddle": "N–H 1.41 Å", "log10_prefactor": 14.6}, {"step": "C* + N* → CN*", "times": "12", "values": "as above"}, {"step": "CN* + H* → HCN*", "times": "12", "values": "as above"}, {"step": "HCN* → HCN(g)", "times": "12", "values": "as above"}, {"step": "2 H* → H2*", "times": "33/2", "values": "as above"}, {"step": "H2* → H2(g)", "times": "33/2", "values": "as above"}]}]}, "competing_reactions": {"fastest_steps_of_each_reactant_and_ligand": {"Ir(EtCp)(chd)*": [{"step": "Ir(EtCp)(chd)* → Ir(chd)* + (EtCp)*", "values": "as above"}, {"step": "Ir(EtCp)(chd)* → Ir(cyclo[CH2CHCHCHCHCH])(EtCp)* + H*", "rev-vdW-DF2": [-2.67, 0.52, 8.6, 9.6, 10.2], "r²SCAN+rVV10": [-2.94, 0.67, 7.0, 8.2, 9.1], "optB88-vdW": [-2.51, 0.51, 8.7, 9.6, 10.2], "RPBE": [-1.53, 0.06, 13.0, 13.1, 13.1], "bonds_at_the_saddle": "C–H 1.61 Å", "log10_prefactor": 14.1}, {"step": "Ir(EtCp)(chd)* → Ir(cyclo[C(CHCH3)CHCHCHCH])(chd)* + H*", "rev-vdW-DF2": [-2.99, 0.61, 8.1, 9.1, 9.9], "r²SCAN+rVV10": [-3.33, 0.62, 7.9, 9.0, 9.8], "optB88-vdW": [-2.77, 0.73, 6.8, 8.0, 9.0], "RPBE": [-1.42, 0.77, 6.4, 7.7, 8.7], "bonds_at_the_saddle": "C–H 1.44 Å", "log10_prefactor": 14.5}, {"step": "Ir(EtCp)(chd)* → Ir(EtCp)(chd)(g)", "rev-vdW-DF2": [1.29, 1.29, 5.0, 7.3, 9.0], "r²SCAN+rVV10": [1.71, 1.71, 0.5, 3.6, 5.8], "optB88-vdW": [1.39, 1.39, 3.9, 6.4, 8.2], "RPBE": [-0.55, 0.0, 13.0, 13.1, 13.1], "log10_prefactor": 18.7}], "NH3*": [{"step": "NH3* → NH3(g)", "rev-vdW-DF2": [1.3, 1.3, 2.8, 4.9, 6.5], "r²SCAN+rVV10": [1.48, 1.48, 0.9, 3.4, 5.2], "optB88-vdW": [1.28, 1.28, 3.1, 5.2, 6.7], "RPBE": [0.74, 0.74, 8.8, 9.9, 10.7], "log10_prefactor": 16.4}, {"step": "NH3* + NH* → 2 NH2*", "rev-vdW-DF2": [0.52, 1.02, 2.5, 4.2, 5.4], "r²SCAN+rVV10": [0.5, 1.08, 2.0, 3.7, 5.0], "optB88-vdW": [0.53, 1.02, 2.5, 4.2, 5.4], "RPBE": [0.59, 1.04, 2.4, 4.1, 5.3], "bonds_at_the_saddle": "N–H 1.23 Å, H–N 1.35 Å", "log10_prefactor": 13.2}, {"step": "NH3* + N* → NH2* + NH*", "rev-vdW-DF2": [0.1, 1.17, 1.1, 3.0, 4.4], "r²SCAN+rVV10": [0.11, 1.29, -0.1, 2.0, 3.5], "optB88-vdW": [0.1, 1.14, 1.4, 3.2, 4.6], "RPBE": [0.21, 1.19, 0.9, 2.8, 4.2], "bonds_at_the_saddle": "N–H 1.16 Å, N–H 1.60 Å", "log10_prefactor": 13.3}, {"step": "NH3* → NH2* + H*", "values": "as above"}], "(EtCp)*": [{"step": "(EtCp)* → cyclo[C(CHCH3)CHCHCHCH]* + H*", "values": "as above"}], "chd*": [{"step": "chd* → cyclo[CH2CHCHCHCHCH]* + H*", "rev-vdW-DF2": [-0.48, 0.44, 9.2, 9.8, 10.3], "r²SCAN+rVV10": [-0.6, 0.4, 9.6, 10.2, 10.6], "optB88-vdW": [-0.42, 0.53, 8.2, 9.0, 9.6], "RPBE": [-0.35, 0.56, 7.9, 8.8, 9.4], "bonds_at_the_saddle": "C–H 1.48 Å", "log10_prefactor": 13.7}, {"step": "chd* → chd(g)", "rev-vdW-DF2": [2.53, 2.53, -7.9, -3.2, 0.0], "r²SCAN+rVV10": [2.96, 2.96, -12.5, -7.0, -3.3], "optB88-vdW": [2.38, 2.38, -6.3, -1.9, 1.1], "RPBE": [0.81, 0.81, 10.5, 11.9, 12.9], "log10_prefactor": 19.0}]}, "the_precursor_alone": {"about": "One dose and purge of the precursor on the clean face at 400 °C, in rev-vdW-DF2's simulation.", "gases_given_off_less_taken_up_per_nm2": {"H2(g)": 7.2, "Ir(EtCp)(chd)(g)": -1.4, "C6H6(g)": 0.3}, "left_on_each_nm2": {"CCHCHC(C)CHC*": 1.3, "CCHCHCHC*": 1.1, "CCHCHC*": 0.45, "C*": 0.38}, "one_of_its_routes": "Ir(EtCp)(chd)(g) → Ir(s) + C6H6(g) + CCHCHC(C)CHC* + 4 H2(g)", "steps": [{"step": "Ir(EtCp)(chd)(g) → Ir(EtCp)(chd)*", "values": "as above"}, {"step": "Ir(EtCp)(chd)* → Ir(chd)* + (EtCp)*", "values": "as above"}, {"step": "Ir(chd)* → Ir(cyclo[CH2CHCHCHCHCH])* + H*", "values": "as above"}, {"step": "(EtCp)* → cyclo[C(CHCH3)CHCHCHCH]* + H*", "values": "as above"}, {"step": "Ir(cyclo[CH2CHCHCHCHCH])* → Ir* + cyclo[CH2CHCHCHCHCH]*", "values": "as above"}, {"step": "cyclo[C(CHCH3)CHCHCHCH]* → cyclo[C(CHCH2)CHCHCHCH]* + H*", "values": "as above"}, {"step": "cyclo[C(CHCH2)CHCHCHCH]* → cyclo[C(CHCH)CHCHCHCH]* + H*", "values": "as above"}, {"step": "cyclo[C(CHCH)CHCHCHCH]* → cyclo[C(CHC)CHCHCHCH]* + H*", "values": "as above"}, {"step": "cyclo[C(CHC)CHCHCHCH]* → cyclo[C(CHC)CCHCHCH]* + H*", "values": "as above"}, {"step": "cyclo[CH2CHCHCHCHCH]* → C6H6* + H*", "values": "as above"}, {"step": "cyclo[C(CHC)CCHCHCH]* → cyclo[C(CHC)CCCHCH]* + H*", "values": "as above"}, {"step": "cyclo[C(CHC)CCCHCH]* → CCHCHC(C)CHC*", "values": "as above"}, {"step": "C6H6* → C6H6(g)", "rev-vdW-DF2": [2.29, 2.29, -6.0, -1.8, 1.1], "r²SCAN+rVV10": [2.73, 2.73, -10.8, -5.8, -2.3], "optB88-vdW": [2.04, 2.04, -3.4, 0.3, 2.9], "RPBE": [0.5, 0.5, 13.0, 13.1, 13.1], "log10_prefactor": 18.3}, {"step": "2 H* → H2*", "times": "4", "values": "as above"}, {"step": "H2* → H2(g)", "times": "4", "values": "as above"}, {"step": "Ir* → Ir(s)", "values": "as above"}]}, "by_thermodynamics": {"about": "Each reactant's most favourable overall reaction by itself or with the film, whatever its rate, among the calculated solids and this network's gases, by rev-vdW-DF2's free energy at 300 °C.", "Ir(EtCp)(chd)": {"reaction": "Ir(EtCp)(chd)(g) → Ir(s) + 35/4 C(s) + 17/4 CH4(g)", "electronic energy, and free energy at 200, 300 and 400 °C with each gas at 1 bar, in eV": {"rev-vdW-DF2": [-5.58, -7.75, -8.15, -8.54], "r²SCAN+rVV10": [-5.75, -7.93, -8.33, -8.71], "optB88-vdW": [-5.77, -7.94, -8.34, -8.73], "RPBE": [-4.66, -6.84, -7.24, -7.62]}, "agreement": "The functionals agree on the sign at 300 °C, where they differ by up to 1.10 eV, or 14% of its mean size."}, "NH3": {"reaction": "NH3(g) → 3/2 H2(g) + 1/2 N2(g)", "electronic energy, and free energy at 200, 300 and 400 °C with each gas at 1 bar, in eV": {"rev-vdW-DF2": [0.84, -0.01, -0.12, -0.24], "r²SCAN+rVV10": [0.99, 0.14, 0.03, -0.09], "optB88-vdW": [0.77, -0.08, -0.19, -0.31], "RPBE": [0.8, -0.05, -0.16, -0.28]}, "agreement": "The functionals disagree on the sign at 300 °C, where they differ by up to 0.22 eV, or 176% of its mean size."}}, "decomposition_in_the_gas": {"method": "Single points in Gaussian bases in our DFT code, on PBE0-D3(BJ) structures, for the single steps that a search with the learned potential OrbMol-v2 found likeliest. Saddles have transition-state theory's rates, and bonds that break without one a ceiling, from rejoining at every collision. The rates are for 10 Pa of the vapour in 100 Pa of N2, and are forward ones alone, so less is lost where the products rejoin. Surfaces, chains and routes of several steps aren't counted, and can be far faster. Against 5 measured rates of silanes' and aluminium alkyls' eliminations at high pressure, the rates were off by a mean factor of 18.1 in ωB97M-V, 19.8 in PBE0-D3(BJ) and 86.0 in r²SCAN-D4. As free-energy barriers, in ωB97M-V, 8 differences between them of over 0.2 eV (0.68 on average) were 29% off, and 100% had the right sign. So ωB97M-V missed our pass mark (tenfold, with differences under 50% off and 85% right in sign). No transition metal's rate was checked, nor the slowing at low pressure. These rates aren't in the simulation.", "Ir(EtCp)(chd)": {"fastest_at_400_°C": "Ir(EtCp)(chd) → Ir(cyclo[C(CH2)CHCHCHCH])(chd) + CH3", "doubts": ["A cyclic diene can pass its hydrogens to the metal and on to another ligand, or lose them as H2, in several steps, which the total lacks."], "log10 of a ceiling on the calculated channels' forward rate per second at 200, 300 and 400 °C": {"ωB97M-V": [-18.8, -12.1, -7.4], "PBE0-D3(BJ)": [-17.1, -10.7, -6.2], "r²SCAN-D4": [-13.6, -7.8, -3.8], "ωB97M(2)": [-19.1, -12.3, -7.6], "CCSD(T)": [-18.1, -11.6, -7.0]}}, "NH3": {"fastest_at_400_°C": "NH3 → NH2 + H", "log10 of a ceiling on the calculated channels' forward rate per second at 200, 300 and 400 °C": {"ωB97M-V": [-38.2, -29.6, -23.6], "PBE0-D3(BJ)": [-36.8, -28.6, -22.7], "r²SCAN-D4": [-36.3, -28.1, -22.3], "ωB97M(2)": [-38.4, -29.8, -23.8], "CCSD(T)": [-37.9, -29.4, -23.5]}}}}, "simulated_growth": {"about": "Simulated every 25 °C. Growth is the metal's atoms a nm² in the last cycle, and counts from 0.15. It's unlimited, as in chemical vapour deposition, if it's over 30 or if a dose of the precursor by itself still deposits over a quarter as much after 200 to 1,900 s of it, on the shared steps, which lack any traps or routes that this cycle's add. That deposit may then still be changing, by tenfold or more. What one reactant deposits otherwise is named at about that share, and etching is a net loss of the metal. Such rates assume an endless supply of gas. Self-limited growth needn't be saturated, since the cycle may clear the residues that stop a reactant by itself. A window is where growth is self-limited, the metal's share of the deposit is within 9 at.% of the film's, the precursor doesn't go on depositing with its residues, and no foreign solid is named. One is named only if it's favoured at the end of every dose (in unlimited growth, of the precursor's), among the elements and the incomplete set of compounds, nearly all binary, that were calculated. The face also has to hold over one atom a nm² of each of its foreign elements, even if only in whole ligands, so a solid may be favoured within a window too. Of several, the one that gains most for each of its atoms is named, though another may be more stable. All four functionals put every checked deposition from a halide, a carbonyl or RuO4 too far uphill, by about half of its enthalpy's mean size, so a lack of growth, or etching, may be false even where they agree.", "doubt": "The precursor's carbon has no sink in the model's main runs, so any that stays shuts the face, and limits the growth by assumption. A lack of deposition by the precursor alone, or a window's upper end, is therefore no sign that it's stable. In the other limit, if its carbon can also become graphite with no barrier, which may be too easy, the precursor alone first goes on depositing at 350 °C in rev-vdW-DF2. Only bare C atoms and chains become graphite, so any other fragments can jam the face, and delay that by over 100 K. Whether rev-vdW-DF2 has a window rests on which adsorbates are assumed to crowd each other.", "rev-vdW-DF2": {"outcomes": {"50 °C": "no growth of Ir", "75 to 300 °C": "no growth of Ir, with solid C favoured", "325 to 350 °C": "self-limited growth, with solid C favoured", "375 to 650 °C": "self-limited growth"}, "°C": [100, 150, 200, 250, 300, 350, 400], "Ir in a cycle": [0, 0, 0, 0, 0, 0.95, 1.5], "Ir from the precursor alone, with no sink for its carbon": [0, 0, 0, 0, 0, 0, 0], "Ir from the precursor alone, if its residues can form solids, and its carbon graphite, with no barrier": [0, 0, 0, 0, 0, 0.45, 3.6], "C left in broken ligands by its first dose": [16, 17, 17, 16, 17, 17, 17], "at_300_°C_where_the_cycles_give_no_growth": {"left_on_each_nm2": {"N*": 5.8, "CCHCHC*": 2.7, "CCHCHCHC*": 1.4}, "most_limiting_step": "None was confirmed. Making Ir(EtCp)(chd)* → Ir(chd)* + (EtCp)* ten times faster both ways raises the growth a few cycles later from 0.00027 to 0.0011, the most of 35 tried that pile up no residue, but that gain fades. Over the last 20 of 200 more cycles the mean growth is 0.00029 with that haste, and 0.00019 without. No other step was followed so long."}}, "r²SCAN+rVV10": {"outcomes": {"50 to 75 °C": "no growth of Ir", "100 to 325 °C": "no growth of Ir, with solid C favoured", "350 to 375 °C": "self-limited growth, with solid C favoured", "400 to 650 °C": "self-limited growth"}, "°C": [100, 150, 200, 250, 300, 350, 400], "Ir in a cycle": [0, 0, 0, 0, 0, 0.42, 1.6], "Ir from the precursor alone, with no sink for its carbon": [0, 0, 0, 0, 0, 0, 0], "Ir from the precursor alone, if its residues can form solids, and its carbon graphite, with no barrier": [0, 0, 0, 0, 0, 0, 2.2], "C left in broken ligands by its first dose": [17, 17, 18, 17, 17, 18, 18], "at_325_°C_where_the_cycles_give_no_growth": {"left_on_each_nm2": {"N*": 6.2, "CCHCHC*": 2.7, "CCHCHCHC*": 1.4, "CCHCHC(C)CHC*": 0.056}, "most_limiting_step": "None was confirmed. Making Ir(EtCp)(chd)* → Ir(cyclo[C(CHCH3)CHCHCHCH])(chd)* + H* ten times faster both ways raises the growth a few cycles later from 5.2e-05 to 0.00017, the most of 38 tried that pile up no residue, but that gain fades. Over the last 20 of 200 more cycles the mean growth is 5.3e-05 with that haste, and 4e-05 without. No other step was followed so long."}}, "optB88-vdW": {"outcomes": {"50 to 325 °C": "no growth of Ir, with solid C favoured", "350 to 375 °C": "self-limited growth, with solid C favoured", "400 to 650 °C": "self-limited growth"}, "°C": [100, 150, 200, 250, 300, 350, 400], "Ir in a cycle": [0, 0, 0, 0, 0, 0.59, 1.8], "Ir from the precursor alone, with no sink for its carbon": [0.018, 0, 0, 0, 0, 0, 0], "Ir from the precursor alone, if its residues can form solids, and its carbon graphite, with no barrier": [0.018, 0, 0, 0, 0, 0.87, 4.6], "C left in broken ligands by its first dose": [10, 15, 17, 17, 18, 18, 18], "at_325_°C_where_the_cycles_give_no_growth": {"left_on_each_nm2": {"N*": 5.0, "CCHCHC*": 3.1, "CCHCHCHC*": 0.8, "CN*": 0.26}, "most_limiting_step": "C* + N* → CN*, in the dose and purge of NH3. Its barrier on the bare face is 2.03 eV. Made ten times faster both ways, it raises the growth a few cycles later from 0.12 to 0.6, the most of 32 tried that pile up no residue. Over the last 20 of 200 more cycles the mean growth is 0.57 with that haste, and 0.12 without."}}, "RPBE": {"outcomes": {"50 to 650 °C": "no growth of Ir"}, "°C": [100, 150, 200, 250, 300, 350, 400], "Ir in a cycle": [0, 0, 0, 0, 0, 0, 0], "Ir from the precursor alone, with no sink for its carbon": [0, 0, 0, 0, 0, 0, 0], "Ir from the precursor alone, if its residues can form solids, and its carbon graphite, with no barrier": [0, 0, 0, 0, 0, 0, 0], "C left in broken ligands by its first dose": [0, 0, 0, 0, 0, 0, 0], "at_400_°C_where_the_cycles_give_no_growth": {"left_on_each_nm2": {"N*": 3.9}, "most_limiting_step": "Ir(EtCp)(chd)* → Ir(cyclo[CH2CHCHCHCHCH])(EtCp)* + H*, in the dose and purge of Ir(EtCp)(chd). Its barrier on the bare face is 0.06 eV. Made ten times faster both ways, it raises the growth a few cycles later from 1.3e-05 to 2.3e-05, the most of 33 tried that pile up no residue. Over the last 20 of 200 more cycles the mean growth is 2.3e-05 with that haste, and 1.3e-05 without."}}, "rev-vdW-DF2, if every adsorbate crowds every other": {"50 to 75 °C": "no growth of Ir", "100 to 425 °C": "no growth of Ir, with solid C favoured", "450 to 475 °C": "self-limited growth, with solid C favoured", "500 to 650 °C": "self-limited growth"}}, "one_simulated_cycle": {"about": "Cycle 3 of rev-vdW-DF2's simulation at 400 °C, on each nm². Only the largest amounts are given.", "doses": [{"dose": "Ir(EtCp)(chd)", "gases_given_off_less_taken_up": {"H2(g)": 7.3, "Ir(EtCp)(chd)(g)": -1.5, "HCN(g)": 0.98, "C6H6(g)": 0.38}, "left_after_its_purge": {"N*": 3.2, "CCHCHC(C)CHC*": 1.1, "CCHCHCHC*": 1.1, "CCHCHC*": 0.65, "C*": 0.35, "CN*": 0.2}}, {"dose": "NH3", "gases_given_off_less_taken_up": {"H2(g)": 47, "NH3(g)": -34, "HCN(g)": 17, "N2(g)": 8.4}, "left_after_its_purge": {"N*": 4.4}}]}, "simulated_window_up_to_400_°C": {"rev-vdW-DF2": "375 to 400 °C", "r²SCAN+rVV10": "400 °C", "optB88-vdW": "400 °C", "RPBE": "none", "agreement": "The functionals disagree on whether there is one.", "rev-vdW-DF2, if every adsorbate crowds every other": "none", "what the precursor's own deposition leaves of each window if its carbon can also become graphite with no barrier": {"rev-vdW-DF2": "none", "r²SCAN+rVV10": "none", "optB88-vdW": "none"}, "caveat": "Within rev-vdW-DF2's window, a long dose of the precursor by itself favours solid C. It might go on decomposing on that solid, which the model can't show, so a real window may end far lower.", "solids_within_a_cycle": "At 400 °C rev-vdW-DF2 favours solid C after Ir(EtCp)(chd), by 0.67 eV an atom. The model keeps such atoms on top, for another dose to remove, so a real film may be less pure, or that solid.", "self-limited growth, without the window's other conditions": {"rev-vdW-DF2": "325 to 400 °C", "r²SCAN+rVV10": "350 to 400 °C", "optB88-vdW": "350 to 400 °C", "RPBE": "none"}}}